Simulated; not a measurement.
{"formula": "SnGeO4", "space_group": "Cmmm", "property": "vacancy", "of": {"defect": "Ge vacancy", "charge": 0}, "method": {"name": "r²SCAN supercell, relaxed in a fixed cell", "program": "dft", "known_error": "In 25 pure metals the vacancy's energy was 0.3 eV from the measured one on average and up to 1.1 eV off, and five vacancies other than O's in compounds with a gap were 0.2 to 1.1 eV too low; no alloy or metallic compound was checked, and of magnetic compounds only two oxides, whose O vacancies were 0.3 and 0.9 eV too high."}, "notes": ["Those differ slightly, which adds to the error of any difference between the runs, and can by itself fail a check.", "It is in a supercell of 96 atoms that repeats every 11.0 Å.", "In the compound the chemical potential of Ge is at most its element's, and wherever it is lower, the vacancy costs less by as much.", "Only the neutral defect was calculated, though in a crystal with a gap a charged one may cost less.", "The values leave out spin–orbit coupling.", "The remaining notes are on the crystal's structure and ground state.", "The gap of an oxide of Zn, Cd, In or tetravalent Sn in r²SCAN is often half the real one."], "caution": "Some of these results are doubtful; see the notes after them.", "values": {"formation_energy_with_its_atom_put_in_its_element_eV": 11.14, "element_as": "Ge (space group Fd-3m)", "change_of_net_moment_muB": 0.0}, "structure": {"cell": {"a": 6.428, "b": 6.545, "c": 3.043}, "sites": [["Sn", "2a", 0, 0, 0], ["Ge", "2c", 0.5, 0, 0.5], ["O", "4h", 0.2084, 0, 0.5], ["O", "4i", 0, 0.3166, 0]], "relaxed_in": "r²SCAN", "starting_structure": "a calculated one from the Open Quantum Materials Database"}, "ground_state": {"method": "r²SCAN", "program": "dft", "energy_above_hull_meV_per_atom": 51, "magnetic_order": "none"}, "notes_on_the_results": {"notes": ["With no atom moved, it would take 14.17 eV in a run without spin, and perhaps far less with spin. In the unrelaxed cell, electrons or holes crowd the bands, for which our own rough estimate has taken 0.22 eV off. Without such corrections, relaxing gains 3.25 eV.", "Relaxing moves the nearest atoms: 6 O by between 1.13 Å inwards and 0.27 Å outwards. That counts only the distance from the site, and the whole move is up to 1.91 Å. The distances that shorten by 0.4 Å or more, to under 3.6 Å, are 1 O–O from 3.04 to 1.34 Å, 1 O–O from 2.70 to 1.64 Å, 1 O–Sn from 3.68 to 3.01 Å, 1 O–Sn from 4.59 to 3.23 Å, 1 Ge–O from 4.72 to 2.97 Å, 1 O–O from 3.88 to 2.50 Å and 3 more, which may include new bonds.", "The crystal's gap in r²SCAN is 1.83 eV, and the vacancy leaves 2.0 electrons in it, about 0.3 eV above the valence band. Further filled levels lie up to about 0.2 eV above the valence band.", "A learned potential (PET-OMat) gave DFT its first guess. It also pushed the atoms around this vacancy to look for other minima, and the lowest that it reached in that way led DFT to the form that counts. Such a search can miss a still lower one. Six further starting structures for DFT had a new bond or two between the vacancy's anions. Those gave no clearly lower form. Also relaxed: the same site from a starting structure with bonded anions, 0.25 eV higher (its largest move is O's 0.92 Å and its shortest new contact is O–O at 1.20 Å); the same site from a starting structure with bonded anions, 0.97 eV higher (its largest move is O's 1.23 Å and its shortest new contact is O–O at 1.31 Å); the same site from a starting structure with bonded anions, 1.40 eV higher (its largest move is O's 0.52 Å and its shortest new contact is O–O at 1.37 Å); the same site from its first guess, 1.48 eV higher; the same site from a starting structure with bonded anions, 2.49 eV higher; the same site from a starting structure with bonded anions, 3.10 eV higher."]}, "run_times": {"this_property": ["The learned potential PET-OMat, relaxations of a supercell with a vacancy (95 atoms, 1 defect position): 77 s on 16 vCPUs (Intel Xeon).", "r²SCAN relaxation in a fixed cell, 14 runs (8 k-points): from 38 s (95 atoms, 6 steps) to 4.2 min (95 atoms, spin-polarised, 15 steps) on 16 vCPUs (AMD EPYC), summing to 22 min.", "r²SCAN single point, 22 runs (95 atoms): from 20 s (8 k-points) to 83 s (8 k-points, spin-polarised) on 16 vCPUs (AMD EPYC), summing to 20 min.", "r²SCAN single point, 2 runs (6 atoms): 4 s (128 k-points) and 8 s (256 k-points) on 4 vCPUs.", "r²SCAN single point, 5 runs (95 atoms, 8 k-points, spin-polarised): 2.5 to 3.6 min each on 16 vCPUs (AMD EPYC), summing to 16 min.", "Together these used 16 vCPU-hours.", "Its runs, timed or not, include those on the perfect crystal, but not any shared ones behind its element's energy."]}}